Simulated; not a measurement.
{"formula": "Ba(O2)5", "space_group": "P4/mmm", "property": "altermagnetism and spin splitting", "method": {"name": "r²SCAN+rVV10", "program": "dft", "known_error": "Its classing of a given order agreed with a second analysis for all 137 antiferromagnets in our tests, so it is as sure as the calculated order and structure."}, "notes": ["These values belong to the calculated collinear order, which may well not be the real one, and another order would have others.", "The remaining notes are on the crystal's structure and ground state.", "A real form can lie above another if it is made at high pressure or temperature. DFT can also misrank two forms, as r²SCAN puts rutile above anatase, and hcp Co above bcc.", "Where the moments lie on non-metals, the gap in r²SCAN+rVV10 can be far narrower than a hybrid functional's.", "r²SCAN+rVV10 can choose the wrong magnetic order, or give one to a crystal that really has none."], "caution": "The crystal's structure or ground state is in some doubt; see the notes after the results.", "values": {"is_altermagnet": false, "largest_spin_moment_within_a_sphere_μB": 0.57}, "structure": {"cell": {"a": 6.147, "c": 5.133}, "sites": [["Ba", "1a", 0, 0, 0], ["O", "2h", 0.5, 0.5, 0.1176], ["O", "8s", 0.3989, 0, 0.2035]], "relaxed_in": "r²SCAN+rVV10", "starting_structure": "a calculated one from the Alexandria database"}, "ground_state": {"method": "r²SCAN+rVV10", "program": "dft", "energy_above_hull_meV_per_atom": 189, "magnetic_order": "antiferromagnetic", "kind_of_order_is_decided_in_this_method": false}, "notes_on_the_results": {"notes": ["In the calculated order, spins are parallel out to 1.21 Å, and opposed in all of the O1–O1 pairs at 3.93 Å and in all at 5.13 Å. That leaves out the O atoms with smaller moments. An element's sites are numbered as they come in the structure. The real crystal's pattern can be another.", "It isn't an altermagnet, since a translation takes one spin's atoms to the other's, which makes the two spins' bands the same at every k-point. None of the orders that were searched is one.", "The remaining notes are on the crystal's structure and ground state.", "Another structure of this formula, one from the Materials Project in space group P4/mcc, lies 22 meV per atom below the crystal.", "The magnetic order is undecided, since the lowest states are too close to rank with confidence."]}}